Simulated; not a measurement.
{"formula": "ZrNbSn", "space_group": "I4/mmm", "property": "plasma frequency and Fermi velocity", "method": {"name": "r²SCAN", "program": "The DFT code and BoltzTraP2 26.3.1", "known_error": "In our tests on 28 metals, its plasma frequencies missed the measured ones by 13% in the median and were mostly too high, most of all in the magnets Fe and FeSn, at 1.7 and 2.6 times the measured."}, "notes": ["BoltzTraP2 interpolated the bands from 387 irreducible k-points. The sums over the Fermi surface are at 300 K, without spin–orbit coupling. The plasma frequency is Drude's, unscreened. All electrons are taken to have one mean free path λ, which isn't calculated. Correlations that make electrons heavier are left out."], "structure": {"cell": {"a": 4.051, "c": 15.545}, "sites": [["Zr", "4e", 0, 0, 0.1725], ["Nb", "4c", 0, 0.5, 0], ["Sn", "4e", 0, 0, 0.3631]], "relaxed_in": "r²SCAN", "starting_structure": "a calculated one from the Alexandria database"}, "values": {"plasma_frequency_eV": 3.86, "rms_fermi_velocity_1e5_m_per_s": 4.91, "resistivity_times_mean_free_path_1e-16_ohm_m2": 17.1, "lowest_plasma_frequency_eV": 3.43, "highest_plasma_frequency_eV": 4.05, "resistivity_times_mean_free_path_along_best_axis_1e-16_ohm_m2": 16.0, "resistivity_times_mean_free_path_along_worst_axis_1e-16_ohm_m2": 20.1}, "ground_state": {"method": "r²SCAN", "program": "dft", "energy_above_hull_meV_per_atom": 0, "magnetic_order": "none"}, "notes_on_the_results": {"notes": ["The plasma frequency is 4.05 eV in the ab plane and 3.43 along c, with a root mean square of 3.86. On their own k-mesh, these sums have 0.50 states per eV and atom at the Fermi level.", "The resistivity times λ is 16.0 × 10⁻¹⁶ Ω m² in the ab plane and 20.1 along c, with a harmonic mean of 17.1."]}, "run_times": {"this_property": ["r²SCAN single point with band energies, 2 runs (6 atoms, 400 k-points): 13 s (bands at 65 k-points) and 17 s (bands at 161 k-points) on 4 vCPUs (AMD EPYC).", "r²SCAN single point with band energies, 3 runs (6 atoms, 400 k-points): from 9 s (bands at 320 k-points) to 14 s (bands at 387 k-points) on 16 vCPUs (AMD EPYC), summing to 32 s.", "BoltzTraP2, band interpolation and Boltzmann transport, 3 runs (6 atoms, 4 bands): from 4 s (65 irreducible k-points) to 5 s (387 irreducible k-points) on 4 vCPUs (AMD EPYC), summing to 13 s.", "Together these used 11 vCPU-minutes."]}}